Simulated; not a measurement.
{"formula": "Ag2Mo2O7", "space_group": "P-1", "property": "point defect", "of": {"defect": "C on O's site", "site": ["O", "2i", 0.1388, 0.7502, 0.8383]}, "method": {"name": "HSE06 supercell at one k-point, with the atoms held where r²SCAN left them after a search in PBEsol, and corrected for its size", "program": "VASP 6.6.1, with our DFT code for the band gap and the permittivities, and pydefect 0.10.1 for the correction"}, "notes": ["In such a compound of Mo, HSE06's gap may be too wide as well as too narrow, and the levels' depths err with it.", "The remaining notes are on the crystal's structure and ground state.", "r²SCAN puts Cu's and Ag's filled d levels too high, so such a compound's gap is typically 0.8 to 1.5 eV too narrow, and can close."], "caution": "Some of these results are doubtful; see the notes after them.", "structure": {"cell": {"a": 6.07, "b": 7.523, "c": 7.672, "alpha": 111.51, "beta": 92.5, "gamma": 113.14}, "sites": [["Ag", "2i", 0.2061, 0.2135, 0.2255], ["Ag", "2i", 0.2266, 0.7286, 0.5428], ["Mo", "2i", 0.2408, 0.7295, 0.0433], ["Mo", "2i", 0.3293, 0.3247, 0.7472], ["O", "2i", 0.075, 0.3789, 0.8928], ["O", "2i", 0.1388, 0.7502, 0.8383], ["O", "2i", 0.1669, 0.0537, 0.6667], ["O", "2i", 0.2501, 0.3902, 0.5647], ["O", "2i", 0.3571, 0.6409, 0.2682], ["O", "2i", 0.374, 0.9904, 0.2174], ["O", "2i", 0.4955, 0.3347, 0.0329]], "relaxed_in": "r²SCAN", "starting_structure": "a measured one from the Crystallography Open Database"}, "values": {"host_band_gap_eV": 3.08, "stable_charges": null, "transition_levels": [{"charges": "+4/+1", "above_valence_band_eV": 1.45, "below_conduction_band_eV": 1.63}, {"charges": "+1/0", "above_valence_band_eV": null, "below_conduction_band_eV": null}, {"charges": "0/-1", "above_valence_band_eV": null, "below_conduction_band_eV": null}, {"charges": "-1/-2", "above_valence_band_eV": 2.05, "below_conduction_band_eV": 1.04}]}, "ground_state": {"method": "r²SCAN", "program": "our DFT code", "energy_above_hull_meV_per_atom": 0, "magnetic_order": "none"}, "notes_on_the_results": {"notes": ["Charges from +4 to −2 were calculated, in a supercell of 88 atoms whose images lie 10.0 Å apart. There, at one mean-value k-point, away from Γ, VASP relaxed 26 defect structures with PBEsol, and then, with r²SCAN, the best at each charge that the defect held. A relaxation stops, often at its first step in the second functional, once it is predicted to gain under 4 meV more in the first or 8 meV in the second, and that gain is counted. One that runs out of steps may have up to 50 meV left. The size correction (after Kumagai and Oba) uses a static permittivity of 10 to 24 by axis. Of three sites it is on the one that is lowest at a charge of −2, by 0.87 and 0.92 eV in PBEsol. Its other charges were started only there, and on another site its levels may differ. Of the seven sites that O has, only three were calculated.", "VASP then ran HSE06 on seven of the defect's structures and on the perfect cell, with the atoms held. Those are the states that were stable in r²SCAN or might become so, and the hybrid hasn't tested any other charge. The valence-band top is the perfect cell's highest level, moved by r²SCAN's step from its k-point to the true top, and the gap of 3.1 eV is HSE06's by our DFT code.", "The study in r²SCAN has these doubts. The closed shell at a charge of 0 came out unstable beside a stable open one, from whose structure it wasn't started. So a lower form or spin of it may have been missed, and its energy and levels aren't settled. That charge may be the lowest in mid-gap, so the energy there isn't settled. The hybrid ran only on its structures, so a level beside a charge of 0 isn't settled here either.", "As the Fermi level rises through the gap, the defect's charge seems to go from +4 to +1, then 0, then −1, then −2. (+4/+1) lies 1.45 eV above the valence-band top and 1.63 eV below the conduction-band bottom. It takes more than one electron at once, but there the charge +3 lies 0.07 eV higher and +2 lies 0.08 eV higher, so near that a negative U isn't shown. (+1/0) isn't settled, and came out 1.89 eV above the valence-band top and 1.19 eV below the conduction-band bottom. (0/−1) isn't settled, and came out 1.99 eV above the valence-band top and 1.10 eV below the conduction-band bottom. (−1/−2) lies 2.05 eV above the valence-band top and 1.04 eV below the conduction-band bottom.", "Counting from the valence-band top, the study from r²SCAN's energies, in the same gap, has (+4/+3) at 1.46 eV; (+3/+1) at 1.51 eV; (+1/−1) at 1.73 eV; (−1/−2) at 2.18 eV. Not all of that study's levels are settled.", "At a charge of −2, it has 1 Mo at 1.78 Å and 2 Ag at 2.11 Å, where O had 1 Mo at 1.75 Å and 1 Ag at 2.27 Å, and lies 0.4 Å off the site, and one Ag atom has moved 0.8 Å towards the defect's site. At a charge of −1, with one unpaired electron and 69% of the atoms' spin on one C, one O and one Mo, it has 1 Mo at 1.86 Å and 2 Ag at 2.10 Å, where O had 1 Mo at 1.75 Å and 1 Ag at 2.27 Å, and lies 0.4 Å off the site, and one Ag atom has moved 0.9 Å towards the defect's site. At a charge of 0, it has 1 O at 1.37 Å and 1 Mo at 1.85 Å, where O had 1 Mo at 1.75 Å, and lies 0.6 Å off the site, and one O atom has moved 1.0 Å towards the defect's site. At a charge of +1, with one unpaired electron and 62% of the atoms' spin on one Mo, it has 1 O at 1.31 Å and 1 Mo at 1.95 Å, where O had 1 Mo at 1.75 Å, and lies 0.7 Å off the site, and one O atom has moved 1.0 Å towards the defect's site. At a charge of +4, it has 1 O at 1.18 Å, where O had 1 Mo at 1.75 Å (of which 1 Mo is now 3.20 Å away), and lies 1.6 Å off the site, and one Ag atom has moved 0.8 Å towards the defect's site.", "At a charge of +3, HSE06 leaves a force of 2.2 eV/Å, net of any in the perfect cell, on an atom of a localised state that misses being stable by 0.07 eV, so that state might gain up to some tenths of an eV by relaxing.", "No charge more positive than +4 was calculated, though it may reach one, so a level may be missing. Only the nearest neighbours are listed, so longer bonds may be left out.", "Another form of this crystal is 2 meV per atom lower, so this one may be unstable to a distortion that this supercell can't hold."], "on_the_method": {"known_error": "Only two deep acceptors' levels were checked, which were 0.06 and 0.13 eV deeper than measured."}}, "run_times": {"this_property": ["Our DFT code, r²SCAN single point (22 atoms, 36 k-points): 15 s on 4 vCPUs (AMD EPYC).", "Our DFT code, HSE06 single point with band energies (22 atoms, 36 k-points, bands at 2 k-points): 2.8 min on 16 vCPUs (AMD EPYC).", "Our DFT code, r²SCAN single point with band energies (22 atoms, 64 k-points, bands at 4 k-points): 10 s on 16 vCPUs (AMD EPYC).", "Our DFT code, r²SCAN DFPT Γ-point phonons, permittivity and Born charges with their ground state (22 atoms, 64 k-points, further k-points of its own for the field's response): 92 s on 16 vCPUs (AMD EPYC).", "pydefect, finite-size charge corrections, 35 runs: 2 to 6 s each on 4 vCPUs, summing to 95 s.", "Its runs, timed or not, include those on the perfect crystal, and the semilocal search for the defect's structures."]}}